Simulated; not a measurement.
{"formula": "Sc6MgIn5", "space_group": "Immm", "property": "optical response and colour of a metal", "method": {"name": "r²SCAN", "program": "dft", "known_error": "In our tests on 21 metals, its reflectance near 633 nm missed the measured one by 4 percentage points in the median, but by 19 to 28 in copper, TiN and AuAl₂, and in an earlier test by 38 in VN."}, "notes": ["The spectrum is that of independent particles, without local fields or spin–orbit coupling. The free electrons' damping isn't calculated, but taken as 0.1 eV. The transitions between bands are smeared by 0.1 eV, and their lifetimes, which would smooth peaks and dips, are left out.", "A reflectance is a flat surface's at normal incidence, and the colour is that of its mirror reflection in daylight. They and ε are means over polarisations. The film is free-standing and has that mean ε, and the sunlight is AM1.5G. The sphere is far smaller than the wavelength, and a value for a range is a mean over photon energy.", "The lowest plasmon is taken as the first energy at which ε₁ rises through zero with an ε₂ under 2, or under 5 if that zero is sharp. The strongest peak of energy loss can lie far higher. Over 8 eV ε₁ often grazes zero, so the plasmon can be many eV wide, and another zero could have counted. Its energy hasn't been tested against measurement."], "structure": {"cell": {"a": 5.016, "b": 7.071, "c": 15.093}, "sites": [["Sc", "4g", 0, 0.2568, 0], ["Sc", "8l", 0, 0.2473, 0.331], ["Mg", "2b", 0, 0.5, 0.5], ["In", "2c", 0.5, 0.5, 0], ["In", "4i", 0, 0, 0.1577], ["In", "4j", 0.5, 0, 0.3327]], "relaxed_in": "r²SCAN", "starting_structure": "a calculated one from the Alexandria database"}, "values": {"unscreened_plasma_energy_of_free_electrons_eV": 2.83, "least_unscreened_plasma_energy_over_polarisations_eV": 2.73, "polarisation_of_plasmon_and_onset": "none, as they are those of the mean ε", "lowest_plasmon_eV": 12.6, "interband_onset_eV": null, "reflectance_percent": {"450 nm": 51, "550 nm": 55, "633 nm": 57, "650 nm": 58}, "permittivity_at_633_nm": {"ε1": -2.0, "ε2": 23}, "interband_ε2": {"0.5 eV": 17, "0.75 eV": 20, "1 eV": 30, "1.25 eV": 40, "1.5 eV": 31, "2 eV": 22, "3 eV": 12, "5 eV": 11}, "plasmonic_quality_−ε1/ε2_at_633_nm": 0.09, "colour_CIELAB": {"L*": 79, "a*": 1, "b*": 3, "C*": 4}, "sunlight_absorbed_by_an_opaque_piece_percent": 44, "daylight_through_a_10_nm_film_percent": 24, "width_of_hyperbolic_range_eV": 0.0, "absorption_of_a_small_sphere_in_water_um2_per_um3": {"400 to 700 nm": 17, "700 to 1350 nm": 3.9}, "mean_interband_ε2_from_800_to_2500_nm": 29}, "ground_state": {"method": "r²SCAN", "program": "dft", "energy_above_hull_meV_per_atom": 28, "magnetic_order": "none"}, "notes_on_the_results": {"notes": ["The free electrons' plasma energy is 2.83 eV (2.9 along a, 2.8 along b and 2.7 along c). The mean ε₁ first rises through zero at 0.45 eV, but with an ε₂ of 23 that is too damped to count as a plasmon. The lowest zero that is sharp, or has little loss, is the plasmon at 12.60 eV.", "Up to 8 eV, the mean ε₂ of the transitions between bands has local peaks of 42 at 1.2 eV and 11 at 5.2 eV. It is already over 1 at 0.3 eV, the lowest energy that is looked at, so no onset is given. A clear window, in which it stays under 1 just above the plasmon, is looked for only where the plasmon lies under 5 eV.", "At 633 nm, depending on the polarisation, it reflects 56% along a, 58% along b and 58% along c, a contrast of 2 points.", "The absorption of a small sphere of it in water has no strong, clear peak between 0.5 and 5 eV, but rises to 45 μm² per μm³ by 5 eV. The sphere's plasmon needs ε₁ near −3.5 and a small ε₂.", "From 4.37 eV to 4.64 eV, ε₁ is negative for one polarisation and positive for another, and that is the widest of several such stretches. But to count as hyperbolic it has to be larger in size than ε₂ in both, and no such range is 0.05 eV wide. Within that stretch it comes nearest at 4.51 eV, where ε is −0.35 + 8.5i along a, −0.30 + 9.2i along b and 0.35 + 8.8i along c.", "The remaining notes are on the crystal's structure and ground state.", "The crystal's relaxation began in space group C2/m with 12 atoms in the primitive cell, and ended within 0.03 Å of the higher symmetry of space group Immm."]}, "run_times": {"this_property": ["r²SCAN single point with independent-particle optics (12 atoms, 224 k-points, 112-point k-mesh for the optics, 178 bands, k·p interpolation between the k-points): 55 s on 16 vCPUs (AMD EPYC)."]}}